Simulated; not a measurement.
{"formula": "Cs2MnSe2", "space_group": "Ibam", "property": "refractive index and optical absorption", "method": {"name": "r²SCAN+rVV10 by independent particles, moved to HSE06's gap, without excitons, local fields, phonons or spin–orbit coupling", "program": "dft", "known_error": "We have no test on magnets, and in our tests on 54 other crystals with direct gaps over 1.2 eV, it missed the refractive index measured below the gap by 3% on average."}, "notes": ["In a magnet one shift for all transitions is crude, and those within an ion's own shell, which colour many such crystals, are missing.", "The onsets share the error of HSE06's gap. In our tests on eight chalcogenides of divalent manganese, HSE06 missed the measured gap by 0.3 eV on average, and was about 1 eV too narrow in the one oxide.", "The remaining notes are on the crystal's structure and ground state.", "Without a U, the gap in r²SCAN+rVV10 of a compound with moments on an open d shell can be several times too narrow.", "r²SCAN+rVV10 can choose the wrong magnetic order, or give one to a crystal that really has none."], "structure": {"cell": {"a": 7.535, "b": 14.323, "c": 6.596}, "sites": [["Cs", "8j", 0.1612, 0.3512, 0], ["Mn", "4a", 0, 0, 0.25], ["Se", "8j", 0.1796, 0.0972, 0]], "relaxed_in": "r²SCAN+rVV10", "starting_structure": "a measured one from the Crystallography Open Database"}, "values": {"refractive_index_at_long_wavelengths": 2.06, "electronic_permittivity": 4.23, "refractive_index_at_589_nm": 2.16, "refractive_index_at_589_nm_by_polarisation": {"along a": 2.12, "along b": 2.11, "along c": 2.25}, "birefringence_at_long_wavelengths": 0.104, "birefringence_at_589_nm": 0.134, "abbe_number": 13, "onset_of_direct_absorption_at_1_per_μm_eV": 3.47, "onset_above_band_gap_eV": 0.27, "onset_of_direct_absorption_at_10_per_μm_eV": 3.7, "direct_absorption_at_589_nm_per_μm": 0, "efficiency_of_an_ideal_solar_cell_0.5_μm_thick_by_direct_absorption_percent": 1.2}, "ground_state": {"method": "r²SCAN+rVV10", "program": "dft", "energy_above_hull_meV_per_atom": 0, "magnetic_order": "antiferromagnetic"}, "notes_on_the_results": {"notes": ["Every transition is moved up by 0.69 eV, which makes the least direct gap 3.43 eV, as in HSE06. The band gap in HSE06 is 3.20 eV, and without phonons nothing is absorbed between the two.", "The transition across r²SCAN+rVV10's least direct gap, at Γ, is allowed: its Kane energy 2|p|²/m is 2.21 eV, as a mean over polarisations (3.3 along a, 3.3 along b and 0.00 along c). That is summed over the 2 transitions within about 0.03 eV of the lowest.", "Some polarisation reaches 1 per μm at 3.45 eV, and at 3.63 eV all of them do, a spread of 0.18 eV. By axis, it is first reached at 3.45 eV along a, 3.45 eV along b and 3.63 eV along c.", "Up to 10 eV, the mean ε₂, smoothed, has peaks of 4.4 at 4.5 eV, 4.6 at 5.3 eV and 4.9 at 7.2 eV."]}, "run_times": {"this_property": ["HSE06 single point with band energies (10 atoms, 32 k-points, bands at 6 k-points, spin-polarised): 94 s on 16 vCPUs (AMD EPYC).", "r²SCAN+rVV10 single point with independent-particle optics, 2 runs (10 atoms, 120 k-points, spin-polarised): 44 s (1 k-point for the optics, 35 empty bands) and 6.0 min (71 empty bands) on 16 vCPUs (AMD EPYC).", "Together these used 2.2 vCPU-hours."]}}